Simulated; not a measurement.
{"formula": "RbLiBeF4", "space_group": "P6_3", "property": "orbital make-up of the electronic states", "method": {"name": "r²SCAN, with Löwdin's projections of the states", "program": "our DFT code", "known_error": "In our tests on 61 crystals, our DFT code and VASP agreed within 0.05 eV on a centre and 1 point on a share nine times in ten, but another choice of orbitals often changes a share by 10 to 60% of itself, and typically moves a centre by 0.1 eV, or by 0.3 for an early metal's d and 0.7 for a metal's p."}, "notes": ["Our DFT code projects the states on free atoms' orbitals, made orthogonal by Löwdin's method, and our own script averages over energy, so counts and shares are approximate.", "A shell's centre is the mean energy of the middle 80% of its filled states, over all its element's atoms, and its marks are the means around their 10% and 90% points. Its count includes its share of the bonds, so a formally empty shell has one too.", "What a shell has below the lowest energy that is counted, as in the 2s bands of N, O and F, is left out, so its count can be short.", "Energies are from the valence-band top, and states are counted down to −12 eV, or −17 for Rb 4p. A shell may have gaps between its marks, so its centre is a mean and needn't be a level. Weight in a distant band can pull a mark far out, and the centre too.", "The shares of the highest filled and the lowest empty state are means over any states that are degenerate with them. Those within 0.3 eV can differ, since a flatter band nearby can outweigh that state.", "These states are calculated without spin–orbit coupling, which would split Rb 4p.", "The remaining notes are on the crystal's structure and ground state.", "The gap of a halide in r²SCAN is typically 25 to 35% too narrow, by our tests."], "caution": "Some of these results are doubtful; see the notes after them.", "values": {"filled_shells": {"Rb 4p": {"electrons_per_atom": 5.9, "centre_eV": -6.46, "lower_mark_eV": -6.5, "upper_mark_eV": -6.2}, "F 2p": {"electrons_per_atom": 5.7, "centre_eV": -1.19, "lower_mark_eV": -2.8, "upper_mark_eV": -0.2}}, "shares_within_0.3_eV_of_the_valence_band_top_percent": {"F 2p": 99, "the rest": 1}, "shares_within_0.3_eV_of_the_conduction_band_bottom_percent": {"F 2p": 1, "the rest": 99}, "shares_of_the_highest_filled_state_percent": {"F 2p": 100}, "shares_of_the_lowest_empty_state_percent": {"the rest": 100}}, "structure": {"cell": {"a": 5.143, "c": 8.765}, "sites": [["Rb", "2a", 0, 0, 0], ["Li", "2b", "1/3", "2/3", 0.1921], ["Be", "2b", "1/3", "2/3", 0.8037], ["F", "2b", "1/3", "2/3", 0.9816], ["F", "6c", 0.0366, 0.6436, 0.7482]], "relaxed_in": "r²SCAN", "starting_structure": "a calculated one, made by putting other elements into a structure from the Materials Project or the Crystallography Open Database and relaxing it with the learned potential PET-OMat"}, "ground_state": {"method": "r²SCAN", "program": "our DFT code", "energy_above_hull_meV_per_atom": 0, "magnetic_order": "none"}, "notes_on_the_results": {"notes": ["The highest energy at which Rb 4p holds most of the states is −6.32 eV, and the next band begins 3.05 eV above that.", "The rest of the states lies in shells that aren't named, such as most elements' outer s, or in no orbital, as between the atoms. At the conduction-band bottom it is so large that the named shells are a poor description. Most metals' empty p shells aren't projected on, so their neighbours' counts and shares take in part of that weight."]}, "run_times": {"this_property": ["Our DFT code, r²SCAN single point with density of states (14 atoms, 108 k-points, 1,183-point k-mesh for the density of states): 12 s on 16 vCPUs (Intel Xeon)."]}}